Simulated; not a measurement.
{"formula": "YPt3B", "space_group": "P4mm", "property": "surface energy and work function", "of": {"face": "(1 0 1)", "terminations": ["YPt, with B at 0.64 Å beneath it as cut", "Pt, with Pt at 0.31 Å and B at 1.27 Å beneath it as cut"]}, "method": {"name": "r²SCAN on a slab", "program": "dft", "known_error": "In our r²SCAN tests, work functions were 0.2 eV too low on average and up to 0.7 (37 faces of 16 crystals), and five elements' mean surface energies within 21% of measurement; compounds' are untested."}, "notes": ["The surface stress is rough: in our test on one face of a metal, it went from 0.8 to 1.9 N/m with the mesh and the thickness.", "The cut breaks 23.6 Y–Pt (2.87 to 3.31 Å), 19.7 Pt–Pt (2.80 to 2.83 Å), 7.9 Y–B (3.14 Å) and 3.9 Pt–B (2.21 Å) bonds per nm², for the two new faces together.", "The slab's two sides differ, so its energy and stress are their means, and any pair of numbers is in the order of the terminations.", "The slab is bare and stoichiometric. A learned potential (PET-OMat) chose its cut and starting positions, from which r²SCAN relaxed it, with its middle held. A reconstruction may have been missed, and no other thickness was tried.", "The values leave out spin–orbit coupling."], "values": {"mean_surface_energy_J_per_m2": 1.94, "work_function_eV": [3.24, 4.63], "mean_tensile_surface_stress_averaged_over_directions_N_per_m": 1.4, "outer_atoms_move_out_from_slab_middle_A": [{"Y": -0.29, "Pt": -0.18}, {"Pt": 0.05}]}, "structure": {"cell": {"a": 3.957, "c": 5.049}, "sites": [["Y", "1a", 0, 0, 0], ["Pt", "1b", 0.5, 0.5, 0.1251], ["Pt", "2c", 0.5, 0, 0.5245], ["B", "1b", 0.5, 0.5, 0.7179]], "relaxed_in": "r²SCAN", "starting_structure": "a guess, made by putting other elements into another crystal's structure, and relaxing or resizing it with learned potentials", "slab": {"atoms": 25, "thickness_A": 15.6, "surface_cell": {"a": 3.96, "b": 6.42, "gamma": 90.0}}}, "ground_state": {"method": "r²SCAN", "program": "dft", "energy_above_hull_meV_per_atom": 0, "magnetic_order": "none"}, "notes_on_the_results": {"notes": ["Another cut of this face gives 1.85 J/m², as the mean of its two sides."]}, "run_times": {"this_property": ["The learned potential PET-OMat, first guess at the structure, which DFT may not use (5 atoms): 15 s on 4 vCPUs (Intel Xeon).", "The learned potential PET-OMat, screening and relaxations of candidate slabs, 3 runs (at most 112 atoms): from 30 s (1 face) to 1.9 min (12 faces) on 16 vCPUs (Intel Xeon), summing to 3.0 min.", "r²SCAN relaxation in a fixed cell, 5 runs (cell with vacuum): from 8 s (15 atoms, 100 k-points, 5 steps) to 3.6 min (50 atoms, 30 k-points, 8 steps) on 16 vCPUs, summing to 7.8 min.", "r²SCAN single point, 4 runs: from 69 s (5 atoms, 2,618 k-points) to 2.7 min (15 atoms, 196 k-points, cell with vacuum) on 4 vCPUs (Intel Xeon), summing to 7.1 min.", "r²SCAN single point, 6 runs: from 17 s (10 atoms, 1,428 k-points) to 1.8 min (40 atoms, 84 k-points, cell with vacuum) on 16 vCPUs, summing to 6.8 min.", "Together these used 5.2 vCPU-hours.", "These runs were for 5 cuts of its faces together."]}}